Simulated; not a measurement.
{"molecule": "Si(OH)(OEt)", "what": "The cross section and rate for the ionisation of ethoxo(hydroxo)silicon by electrons, with its polarisability, in the gas", "formula": "C2H6O2Si", "ligands": {"OH": "hydroxo", "OEt": "ethoxo"}, "about": "Each species is calculated as one molecule in vacuum, in its lowest form found. Molecules are chosen to fill series, and some have never been made.", "series": ["The ions of M(OH)(OEt), in the gas", "The ions of Si(OEt)X, in the gas", "The ions of Si(OH)X, in the gas", "The ions of Si(OH)ₙ(OEt), in the gas", "The ions of Si(OH)₂₋ₙ(OEt)ₙ, in the gas", "The ions of Si(OH)(OEt)ₙ, in the gas"], "method": {"structure": "The lowest form found of the neutral, a singlet, from starts that the learned potential OrbMol-v2 proposed. It was relaxed in ωB97X-D3(BJ), in PySCF.", "cross_section": "The binary-encounter-Bethe (BEB) model of Kim and Rudd (Phys. Rev. A 50, 3954), a formula with no fitted constant, on the binding and kinetic energies of Hartree–Fock orbitals from PySCF 2.15.1. Those are in def2-TZVP. The level with the largest share (95%) of the orbital that ωB97X-D3(BJ)'s ion lacks is moved to ωB97M-V's vertical ionisation energy, as is any that lies above that, and the others keep Hartree–Fock's energies, which are often too deep. The rates depend strongly on those levels, so they're rougher than the peak. It's the total over all the ions that a collision gives, but leaves out excitation followed by autoionisation. Orbitals of like energies are listed together. Atoms beyond Ne have that basis uncontracted, and SBKJC core potentials, after Huo and Kim (Chem. Phys. Lett. 319, 576). Ionisation from those cores is left out.", "on_G₀W₀'s_levels": "The same sum, on ωB97X-D3(BJ)'s orbitals in that basis, with their binding energies from PySCF's G₀W₀ (density-fitted, by analytic continuation), and with no level moved. Each estimates a band of the photoelectron spectrum, without spin–orbit coupling, though beyond about 20 eV a real band often breaks up into satellites. Levels that DFT puts deeper than 40 eV only keep DFT's energies, and are marked so. A level's make-up is Löwdin's, in the free atoms' orbitals.", "dipole_and_polarisability": "ωB97M-V without its VV10 term, in PySCF, with all electrons in x2c-TZVPPall and diffuse functions. The polarisability is the electronic part alone, from the dipole in small static fields."}, "checks_against_measurements": ["On 13 measured peak cross sections of main-group molecules (etchants, CO2 and halides of Si, Ga, Ge and Sn), BEB on Hartree–Fock's levels is off by a mean of 1.54 Å² (20.6%), and it misses the limits that were set beforehand (20% in values, 50% in their differences, and 85% of those with the right sign). Its mean signed error is -9.8%, and its largest is 3.71 Å². Its differences between related molecules are 38% off, and 10 of the 11 that are clearly not zero have the right sign. On those 13, BEB on G₀W₀'s levels is off by 22.7%, and misses the limits too. On 7 more (alcohols, oxides of nitrogen and C2H2), which are too few to judge, the two are off by 12.5% and 20.6%, or 16.1% and 19.5% with a rough value for SiMe4.", "The rates, and the cross sections away from the peak, aren't checked.", "On 240 measured photoelectron bands up to 20 eV, of 50 small closed-shell molecules with no metal (matched in order), G₀W₀ is off by a mean of 0.24 eV (1.6%) and at most 1.0 eV, which passes the limit of 3% that was set beforehand. On 58 measured first bands of closed shells, many with heavy atoms, G₀W₀ is off by a mean of 0.15 eV (1.3%) and at most 0.5 eV, which passes the limit of 3% that was set beforehand. Radicals' aren't checked.", "On 16 measured polarisabilities (of hydrides, halides, three metallocenes and OsO4), ωB97M-V is off by a mean of 0.31 Å³ (3.6%), which passes the limit of 6% that was set beforehand, as do its trends. It had no case like this one, so this counts as unchecked."], "vertical_ionisation_energy_eV": {"ωB97M-V": 9.35, "PBE0-D3(BJ)": 9.15, "r²SCAN-D4": 8.99, "B2GP-PLYP-D3(BJ)": 9.2, "CCSD(T)": 9.36}, "Hartree–Fock_orbitals_[binding_eV,kinetic_eV,electrons]": [[9.4, 22.1, 2, "moved to the ionisation energy"], [12.4, 50.7, 2], [12.7, 43.3, 2], [14.3, 51.6, 2], [14.5, 33.5, 2], [14.8, 38.9, 2], [15.9, 52.6, 2], [16.3, 43.1, 2], [17.5, 32.9, 2], [18.1, 44.2, 2], [20.2, 43.5, 2], [23.1, 38.6, 2], [27.6, 39.2, 2], [36.3, 72.5, 2], [37.1, 67.6, 2], [306.0, 435.9, 4], [559.4, 794.4, 4]], "BEB_cross_section_Å²": {"10 eV": 0.125, "12 eV": 0.516, "15 eV": 1.39, "20 eV": 3.63, "30 eV": 7.25, "50 eV": 10.4, "70 eV": 11.2, "100 eV": 11.1, "200 eV": 9.02, "500 eV": 5.39, "1000 eV": 3.29}, "its_peak": {"eV": 80, "Å²": 11.3}, "BEB_rate_coefficient_for_Maxwellian_electrons_m³_per_s": {"kT = 2 eV": {"value": 2.7e-16, "with_the_methods'_highest_and_lowest_ionisation_energies": [2.7e-16, 3.3e-16]}, "kT = 3 eV": {"value": 2.1e-15, "with_the_methods'_highest_and_lowest_ionisation_energies": [2.1e-15, 2.4e-15]}, "kT = 5 eV": {"value": 1.4e-14, "with_the_methods'_highest_and_lowest_ionisation_energies": [1.4e-14, 1.5e-14]}, "kT = 10 eV": {"value": 7.3e-14, "with_the_methods'_highest_and_lowest_ionisation_energies": [7.3e-14, 7.5e-14]}}, "on_G₀W₀'s_levels": {"G₀W₀_levels_[binding_eV,kinetic_eV,electrons,make-up]": [[9.4, 26.8, 2, "45% Si 3s, 29% Si 3p"], [11.2, 54.7, 2, "66% O 2p, 21% C 2p"], [11.6, 49.3, 2, "50% O 2p, 26% H 1s"], [12.9, 52.3, 2, "77% O 2p"], [13.6, 36.1, 2, "42% C 2p, 31% H 1s"], [13.9, 34.0, 2, "47% C 2p, 32% H 1s"], [14.3, 52.7, 2, "72% O 2p"], [14.9, 39.9, 2, "47% C 2p, 33% O 2p"], [16.3, 31.3, 2, "51% C 2p, 23% H 1s"], [16.8, 44.3, 2, "47% O 2p, 28% C 2p"], [18.7, 43.3, 2, "57% O 2p"], [20.9, 39.8, 2, "30% C 2s, 27% H 1s"], [24.3, 40.6, 2, "51% C 2s, 25% H 1s"], [31.3, 70.2, 4, "69% O 2s"], [280.1, 435.5, 4, "99% C 1s", "DFT's"], [523.0, 793.8, 4, "100% O 1s", "DFT's"]], "BEB_cross_section_Å²": {"10 eV": 0.0951, "12 eV": 0.52, "15 eV": 1.7, "20 eV": 4.39, "30 eV": 8.4, "50 eV": 11.8, "70 eV": 12.6, "100 eV": 12.4, "200 eV": 10.0, "500 eV": 5.94, "1000 eV": 3.62}, "its_peak": {"eV": 77, "Å²": 12.7}, "BEB_rate_coefficient_for_Maxwellian_electrons_m³_per_s": {"kT = 2 eV": 3e-16, "kT = 3 eV": 2.4e-15, "kT = 5 eV": 1.6e-14, "kT = 10 eV": 8.5e-14}, "agreement": "Its first level, at 9.43 eV, is 1% above ωB97M-V's vertical ionisation energy. Its peak is 12% above that on Hartree–Fock's levels, and its rate at kT = 3 eV is 15% above theirs."}, "in_ωB97M-V": {"dipole_moment_D": 1.44, "mean_polarisability_Å³": 9.47}, "atoms_in_ωB97X-D3(BJ)_Å": "Si 0.000 0.000 0.000; O -0.679 -1.353 -0.702; H -0.665 -2.145 -0.159; C -2.253 1.190 -2.447; C -0.757 0.944 -2.499; O -0.176 1.092 -1.203; H -2.740 0.435 -1.826; H -2.464 2.178 -2.031; H -2.680 1.138 -3.453; H -0.547 -0.057 -2.883; H -0.266 1.675 -3.147", "run_times": ["ωB97X-D3(BJ) relaxations of a neutral species, with its vibrations, and its single points in four functionals and with spin–orbit coupling, and its ions at that structure, its Hartree–Fock orbitals and its dipole in small fields, in PySCF (11 atoms): 607 s on 4 vCPUs (AMD EPYC).", "ωB97X-D3(BJ) single points of a neutral and its cation, with the neutral's Hartree–Fock orbitals and G0W0 levels, in PySCF (11 atoms): 63 s on 4 vCPUs (AMD EPYC)."]}